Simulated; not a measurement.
{"formula": "Sr6Au5Sb", "space_group": "Immm", "property": "optical response and colour of a metal", "method": {"name": "r²SCAN", "program": "dft", "known_error": "In our tests on 21 metals, its reflectance near 633 nm missed the measured one by 4 percentage points in the median, but by 19 to 28 in copper, TiN and AuAl₂, and in an earlier test by 38 in VN."}, "notes": ["The spectrum is that of independent particles, without local fields or spin–orbit coupling. The free electrons' damping isn't calculated, but taken as 0.1 eV. The transitions between bands are smeared by 0.1 eV, and their lifetimes, which would smooth peaks and dips, are left out.", "A reflectance is a flat surface's at normal incidence, and the colour is that of its mirror reflection in daylight. They and ε are means over polarisations. The film is free-standing and has that mean ε, and the sunlight is AM1.5G. The sphere is far smaller than the wavelength, and a value for a range is a mean over photon energy. The dip is the lowest clear local minimum from 390 to 750 nm, and its place is only rough.", "r²SCAN puts the filled d bands of Au too high, so any transitions from them begin too low, in a true metal by some tenths of an eV.", "The lowest plasmon is taken as the first energy at which ε₁ rises through zero with an ε₂ under 2, or under 5 if that zero is sharp. The strongest peak of energy loss can lie far higher. Over 8 eV ε₁ often grazes zero, so the plasmon can be many eV wide, and another zero could have counted. Its energy hasn't been tested against measurement."], "structure": {"cell": {"a": 5.409, "b": 7.749, "c": 16.458}, "sites": [["Sr", "4g", 0, 0.2449, 0], ["Sr", "8l", 0, 0.2518, 0.3319], ["Au", "2b", 0, 0.5, 0.5], ["Au", "4i", 0, 0, 0.1657], ["Au", "4j", 0.5, 0, 0.3274], ["Sb", "2c", 0.5, 0.5, 0]], "relaxed_in": "r²SCAN", "starting_structure": "a calculated one from the Alexandria database"}, "values": {"unscreened_plasma_energy_of_free_electrons_eV": 3.33, "least_unscreened_plasma_energy_over_polarisations_eV": 2.78, "polarisation_of_plasmon_and_onset": "along b", "lowest_plasmon_eV": 9.58, "interband_onset_eV": null, "reflectance_percent": {"450 nm": 31, "550 nm": 48, "633 nm": 49, "650 nm": 49}, "permittivity_at_633_nm": {"ε1": -2.2, "ε2": 10}, "dip_in_reflectance": {"wavelength_nm": 430, "reflectance_percent": 27}, "interband_ε2": {"0.5 eV": 55, "0.75 eV": 25, "1 eV": 14, "1.25 eV": 14, "1.5 eV": 14, "2 eV": 10, "3 eV": 5.8, "5 eV": 4.7}, "plasmonic_quality_−ε1/ε2_at_633_nm": 0.21, "colour_CIELAB": {"L*": 74, "a*": -7, "b*": 16, "C*": 18}, "sunlight_absorbed_by_an_opaque_piece_percent": 47, "daylight_through_a_10_nm_film_percent": 43, "width_of_hyperbolic_range_eV": 0.0, "absorption_of_a_small_sphere_in_water_um2_per_um3": {"400 to 700 nm": 30, "700 to 1350 nm": 9.6}, "mean_interband_ε2_from_800_to_2500_nm": 21}, "ground_state": {"method": "r²SCAN", "program": "dft", "energy_above_hull_meV_per_atom": 66, "magnetic_order": "none"}, "notes_on_the_results": {"notes": ["The free electrons' plasma energy is 3.33 eV (3.4 along a, 3.7 along b and 2.8 along c). The plasmon is given for light polarised along b, where the crystal conducts best. That polarisation's ε₁ first rises through zero at 1.17 eV, but with an ε₂ of 11 that is too damped to count as a plasmon. The lowest zero that is sharp, or has little loss, is the plasmon at 9.58 eV.", "Up to 8 eV, the mean ε₂ of the transitions between bands has a local peak of 8.1 at 3.3 eV. For light polarised along b, the ε₂ of the transitions between bands is already over 1 at 0.3 eV, the lowest energy that is looked at, so no onset is given. A clear window, in which it stays under 1 just above the plasmon, is looked for only where the plasmon lies under 5 eV.", "At 633 nm, depending on the polarisation, it reflects 52% along a, 48% along b and 46% along c, a contrast of 5 points by the unrounded values.", "Between 0.5 and 5 eV, a small sphere of it in water absorbs with its most prominent peak at 2.60 eV, where its cross-section for each volume is 44 μm² per μm³ and ε is −1.2 + 4.5i for the polarisation that absorbs most. By 5 eV that cross-section has risen further, to 78. The sphere's plasmon needs ε₁ near −3.5 and a small ε₂.", "From 5.57 eV to 6.25 eV, ε₁ is negative for one polarisation and positive for another, and that is the widest of several such stretches. But to count as hyperbolic it has to be larger in size than ε₂ in both, and no such range is 0.05 eV wide. Within that stretch it comes nearest at 5.69 eV, where ε is 0.21 + 3.7i along a, 0.20 + 3.2i along b and −0.25 + 3.8i along c."]}, "run_times": {"this_property": ["r²SCAN single point with independent-particle optics (12 atoms, 200 k-points, 100-point k-mesh for the optics, 211 bands, k·p interpolation between the k-points): 2.6 min on 4 vCPUs (AMD EPYC)."]}}